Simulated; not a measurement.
{"formula": "RuGe2", "space_group": "C2/m", "property": "phonon-limited electrical resistivity", "method": {"name": "An attempt at harmonic phonons and their coupling to the electrons by linear response in r²SCAN, without spin–orbit coupling, and then at the Boltzmann equation, whose result our own script scales to the converged plasma energy", "program": "dft"}, "notes": ["The DFT code relaxed the crystal again in r²SCAN, where its volume is the same. Linear response gave its harmonic phonons and their coupling to the electrons, on a mesh that stands for a supercell 12 Å wide. The electrons' smearing of 0.4 eV, with which the phonons were calculated, can hide a weak charge-density wave. For the sums over the Fermi surface, the phonons and their coupling were interpolated onto a much denser mesh."], "caution": "Some of these results are doubtful; see the notes after them.", "structure": {"cell": {"a": 8.999, "b": 3.091, "c": 7.681, "beta": 119.05}, "sites": [["Ru", "4i", 0.1529, 0, 0.2001], ["Ge", "4i", 0.1462, 0, 0.5361], ["Ge", "4i", 0.3974, 0, 0.1064]], "relaxed_in": "r²SCAN", "starting_structure": "a calculated one, made by putting other elements into a structure from the Materials Project or the Crystallography Open Database and relaxing it with the learned potential PET-OMat"}, "values": {"resistivity_300K_microohm_cm": null}, "ground_state": {"method": "r²SCAN", "program": "dft", "energy_above_hull_meV_per_atom": 46, "magnetic_order": "none"}, "notes_on_the_results": {"notes": ["No value is given. It is a semimetal or a poor metal, with a plasma energy of 1.1 eV in r²SCAN, whose few carriers depend too much on the functional and the mesh.", "The run's numbers follow all the same. They may be far off.", "By the Boltzmann equation, phonons give a perfect crystal 148 μΩ cm at 300 K, as the inverse of its mean conductivity. Its principal values are 74.7 at 19° to c, 264 along b and 330 at 48° to a.", "Carriers, in r²SCAN: a plasma energy of 1.14 eV, 0.16 states per eV per atom at the Fermi level, and a root mean square speed of 0.22 × 10⁶ m/s. The plasma energy is a root mean square over directions. Its principal values are 0.796 at 49° to a, 0.892 along b and 1.56 at 20° to c.", "Scattering: λ = 0.21, and λ_tr = 0.18 with each collision counted by how much it turns the current. Half of λ_tr comes from phonons under 21.6 meV. The lifetime, by Drude's formula, is 25.6 fs.", "In μΩ cm, the resistivity is 1207 λ_tr over the square of the plasma energy in eV, times 0.94 for how fully 300 K excites the phonons, and times 0.92 for the rest: the current favours the states that scatter least, and the bands change within kT of the Fermi level. With only the temperature and the phonons' excitation changed, as in Ziman's formula, it rises by 0.375% per K at 300 K, and falls to 18.8 μΩ cm at 77 K, where that formula errs high. Half of the resistivity at 77 K comes from phonons under 18.2 meV.", "The mean free path, weighted by the current, is 7.03 nm. A square wire 8 nm wide along a, the best of three directions at right angles, would have 343 μΩ cm, if its walls scatter every electron diffusely. Wires in other directions may differ: in our two tests on cubic metals, they gave up to 7% more in NiAl, and about twice as much in ReO₃.", "By Drude's formula, the resistivity is scaled from the plasma energy on the Fermi surface's mesh to the converged one. The mean free path isn't scaled, and its change with the mesh isn't given. With an eighth of the points on the mesh for the Fermi surface, the resistivity comes out within 1%, and the wire's differs by under 1%. The full mesh's density of states is within 3% of the converged one. The phonons' own mesh wasn't refined. At q = (0, 0, 0.5), q = (0.5, 0.5, 0) and q = (1, 0, −0.5) in the reciprocal axes of the cell that is given, where a distortion would double the primitive cell, the phonons are merely interpolated, so an instability there could be missed.", "The remaining notes are on the crystal's structure and ground state.", "The ground state's bands, in r²SCAN, touch or overlap only slightly, and that functional can close a real gap."], "on_the_method": {"known_error": "In our tests it gave 0.35 to 1.6 times the measured resistivities of 37 compounds, and typically 0.85 times. Those runs had passed the checks that this one failed."}}, "run_times": {"this_property": ["r²SCAN single point, 2 runs (6 atoms): 4 s (108 k-points) and 30 s (1,080 k-points) on 4 vCPUs (Intel Xeon).", "r²SCAN relaxation (6 atoms, 432 k-points, 2 steps): 9 s on 4 vCPUs (AMD EPYC).", "r²SCAN DFPT electron–phonon coupling with its ground state, Boltzmann resistivity and Eliashberg equations (6 atoms, 648 k-points, 24-point q-mesh, 12,288-point fine k- and q-mesh): 27 min on 60 vCPUs (Intel Xeon).", "Together these used 27 vCPU-hours."]}}